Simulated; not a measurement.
{"formula": "K3Ca2PaTe6", "space_group": "C2/m", "property": "band gap", "method": {"name": "HSE06, without phonons or spin–orbit coupling, but for the values that name the coupling", "program": "dft", "known_error": "In our three tests on gaps that end in an empty f level, HSE06 without spin–orbit coupling lay 0 to 1.1 eV above the measured optical gap."}, "notes": ["The change that spin–orbit coupling makes to the gap is from HSE06 made self-consistent with it.", "Coordinates of k are in the reciprocal axes of the conventional cell.", "The remaining notes are on the crystal's structure and ground state.", "Few compounds of Pa have been made, so a missing competing phase is likelier than usual."], "values": {"band_gap_eV": 2.34, "gap_type": "indirect", "valence_top_at": "Γ", "conduction_bottom_at": "zone-boundary point k = (0, 1, 0.5)", "least_direct_gap_eV": 2.41, "least_direct_gap_at": "Γ", "band_gap_with_spin_orbit_eV": 2.0, "least_direct_gap_with_spin_orbit_eV": 2.09}, "structure": {"cell": {"a": 7.849, "b": 13.587, "c": 8.475, "beta": 107.96}, "sites": [["K", "2a", 0, 0, 0], ["K", "4g", 0, 0.3279, 0], ["Ca", "4h", 0, 0.1659, 0.5], ["Pa", "2d", 0, 0.5, 0.5], ["Te", "4i", 0.2549, 0, 0.7139], ["Te", "8j", 0.2295, 0.3411, 0.7122]], "relaxed_in": "r²SCAN+rVV10", "starting_structure": "a calculated one from the Alexandria database"}, "ground_state": {"method": "r²SCAN+rVV10", "program": "dft", "energy_above_hull_meV_per_atom": 0, "band_gap_eV": 1.49, "band_gap_with_spin_orbit_eV": 1.21, "magnetic_order": "none"}, "run_times": {"this_property": ["HSE06 single point with band energies (12 atoms, 36 k-points, bands at 5 k-points): 2.6 min on 32 vCPUs (Intel Xeon).", "HSE06 single point with band energies (12 atoms, 12 k-points, bands at 2 k-points): 2.1 min on 16 vCPUs (Intel Xeon).", "HSE06+SOC single point with band energies (12 atoms, 12 k-points, bands at 2 k-points): 13 min on 32 vCPUs (Intel Xeon).", "Together these used 8.7 vCPU-hours."]}}